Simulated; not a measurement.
{"film": "Mo5Si3", "face": "Mo₅Si₃(110)", "precursor": "MoBr4", "co_reactants": ["Si3H8"], "about": "A calculated cycle of thermal atomic layer deposition (ALD), in growth on one face of the film itself, so it says nothing of nucleation on another material. Its values are calculated, and use a measurement only where they say so. The precursor and the process may never have been tried, and volatility wasn't calculated. * marks an adsorbed species, (g) a gas and (s) a solid. Formulas show which atoms are joined, and no multiple bonds.", "caveat": "In rev-vdW-DF2's tests of this slab with Cl, CO and an adatom, a finer k-mesh than the energies' moved an energy of adsorption by up to 0.01 eV (0.7%), a wider cell (where the site was the same) by 0.010 eV (0.5%), and more held layers by 0.11 eV (5.8%), where the percentages are of those energies' mean size.", "series": ["Thermal ALD on Mo₅Si₃(110) with Si3H8, in which the metal's precursor changes", "Thermal ALD on Mo₅Si₃(110) from MoBr4, in which the co-reactant changes", "Thermal ALD from MoBr4 and Si3H8, in which the film or its face changes"], "conditions": "MoBr4 at 10 Pa for 2 s, then Si3H8 at 100 Pa for 10 s, each followed by 5 s in vacuum.", "method": {"slab": "The slab was cut from the crystal at rev-vdW-DF2's lattice (a = 9.661, c = 4.905 Å), and is 6.8 Å thick, with its lowest 39% of atoms held and Si outermost. In rev-vdW-DF2 it had the lowest surface energy of 18 endings of 3 low-index faces that aren't polar, each in its smallest cell, at chemical potentials midway between those of the film's equilibria with its two neighbouring solids.", "dft": "Plane-wave PAW DFT in our DFT code. Each adsorbed fragment and each step was calculated alone on a slab about 11 to 14 Å wide. Learned potentials proposed poses and paths, and rev-vdW-DF2 gave the structures and the adsorbates' harmonic vibrations. r²SCAN+rVV10, optB88-vdW and RPBE are single points on those. optB88-vdW is close kin to rev-vdW-DF2, so their agreement shows little. RPBE has no dispersion, and can leave a molecule unbound on those structures, which acts as a false barrier to its landing, so its kinetics means little for bulky precursors.", "network": "The steps were listed by rule: the loss of each ligand, the scissions of small fragments, chosen transfers of H and of ligands, and the ways to volatile products. A step outside that list may be faster. A metal complex or silane that any of our cycles doses is taken only in the pose in which it lands, even where a step makes it on the face. Some have a form that is lower by 0.2 to about 2 eV, so such a step can be far too slow.", "rates": "Harmonic transition-state theory, on the adsorbates' own modes less a saddle's lowest, with those under 50 cm⁻¹ raised to that, and ideal gases with their full entropy. There's no tunnelling, and equivalent paths count once. Diffusion and a molecule's landing in its adsorbed state are assumed to have no barrier. An atom joins or leaves a solid, with no barrier, as a bare adatom. On a flat face a lone one usually lies well above the solid, so the last ligand may leave more easily at a real step or island. A metal atom can also do so with one of the face's O, as at a kink, and in a further run with one halogen. Either can give etching, which may or may not be real. Where DFT's layers of a compound film's own elements, or of Al or Zn, gather into islands, atoms also pass straight between those and the solids, which can speed etching as well as growth, though a step's values are a lone adatom's. Other atoms first have to leave theirs.", "simulation": "Our own mean-field rate equations, with 15 sites a nm² and nothing fitted to measurements, ran from the clean face for up to 100 cycles. Residues can go on building up for thousands, so even a growth that isn't marked as still changing may later fall, or stop. By-products never return, one with a metal, Si or B but no C or H leaves no faster than its vapour pressure in that functional allows (where it isn't also a reactant, and the calculated solids and 100 Pa of O2 can make it up; RPBE's is often many powers of ten above the others', and can give false etching), and the face keeps its structure. In a cycle, residues stay on top and block the face, and a solid that their chemical potentials favour is only noted. The precursor was also run by itself, on the steps that all its cycles on this face share, and once more with its metal's carbides, nitrides, oxides and phosphides free to grow and one atomic layer of the film within reach. Any carbon of its own can also become graphite, with no barrier, in a third such run, and in no other. In those three its own O, and its N except on a nitride, are crowded as its other fragments are. No other solid has a surface of its own, so the model can miss the growth of an oxide that ends a real window. The cycles ended sooner only where they repeated exactly, or were very slow to integrate. Any others are marked as still changing if their deposit varied by over 5% plus 0.005 atoms a nm² in the last 30, unless they swing. A swing's mean can depend on the time steps. The metal and each calculated compound of the film's two elements can grow, with no barrier to nucleation or to mixing, though a bare metal atom reaches a compound only through its pure solid, and one atomic layer of the earlier film can react in each cycle, or in the whole of a reactant's run by itself. Many windows rest on that depth. Si or B that nothing takes up stays adsorbed, so its dose limits itself by assumption. Bare foreign adatoms that are under 1e-20 a site name no solid, unless the face also holds islands of them, or bare carbon chains.", "crowding": "A fragment's binding weakens as in DFT's layers of it, or of one with the same two or more atoms other than H, and steeply beyond the densest, which a small cell can make too sharp for a large ligand. Any other, and NH3, is raised by the layer's spreading pressure times its van der Waals footprint, and if it's volatile by at most its binding. Any attraction in DFT's layers is left out, unless single atoms gather into islands. A gas with a calculated vapour pressure counts as volatile above 1e-4 Pa, a sharp switch that can itself start or stop the growth. Only this cycle's own layers lend their curves, so another cycle on this face may crowd the same fragment differently. A molecule that may lie on top of the layer takes almost no room, so one that evaporates slowly can pile up past a layer. A metal complex's saddle is raised as its reactants are, and any other by the mean of its two sides. There are no hydrogen bonds between unlike species, so NH3 and H2O are hindered too much. In 5678 of our rev-vdW-DF2 calculations of a fragment or a saddle in a layer of another, made after this rule was chosen, the mean rise was 0.52 eV, and 0.80 eV by this rule, whose mean error was 0.50 eV (77% of the rises' mean size). 40% of those layers were of O, CO, Cl or F, and 75% on pure metals. A full layer can jam, since a step's products need their whole size in it, which can give a false lack of growth. Growth can be very sensitive to those sizes: making one residue 7% smaller cut one cycle's a hundredfold, and giving fragments that differ only in H their own sizes, in place of one, moved some onsets by over 200 K, in several functionals alike. The model also assumes that H crowds only H, that bare metal atoms crowd only each other, that a co-reactant's own O, N, halogen, Si, B, Al or Zn species crowd only each other (but for O beside a halide or oxide precursor), and that all the rest crowd each other. In DFT's layers those groups do crowd each other. The assumption stands in for a real layer's defects and for reactions on top of it, so the groups' amounts can add up to more than a real face holds. One further run has a single group."}, "checks_against_measurements": ["This model missed our pass mark against published processes (70% of each outcome right, and temperatures within 50 K, better than guessing their median and 75% in order). So did an earlier version, whose cases guided its changes. It ran at its own doses, on flat faces, and is fitted to no case, but wasn't built blind to any. Growth counted, self-limited or not, at any temperature that the paper tried, unless one foreign solid stayed favoured. The figures are rev-vdW-DF2's. Its new cases are too few for a pass. Of 6 processes that grew the metal, it grew it in 3, but all of those are just old cases with one more dose. In 6 that grew an oxide or a nitride, it grew no metal, but nothing else either. For 7 precursors, its temperatures of decomposition were a mean 219 K from the published ones (42% of the absolute temperature; +162 K with its sign), or 120 K (23%; +40 K) if their carbon can become graphite, against 85 K for guessing their median. Many of the published ones are only upper bounds, and one is disputed. On the old cases, which are no test of the changes, it grew the metal in 19 of the 24 that did (RPBE in 4, and rev-vdW-DF2 in 2 if every adsorbate crowds every other), and wrongly in 3 of the 11 that didn't. It was off by 78 K (16%; +58 K) in 18 lowest reported temperatures of growth, against 47 K for guessing, and by 267 K (50%; +255 K) in 8 of decomposition, or 126 K (24%; +37 K) with graphite, against 86 K. Temperatures outside 50 to 650 °C count as those ends, and without graphite 9 of the 15 precursors didn't decompose below 650 °C. Most of the processes that grew the metal burn the ligands of Ru, Rh or Ir, and none confirms the model's growth from a chloride, or of a silicide or an aluminide.", "The model also missed our pass mark on published processes for Co, Cu, Ni, Pt, W and four nitrides, with no silicide or aluminide among them. They were listed beforehand, but the model was then changed after runs on closely related cycles, and a few weren't calculated. In rev-vdW-DF2 it grew the metal in 13 of 15 that did (7 if every adsorbate crowds every other, and 4 in RPBE), though two of those were only a Cu precursor's own decomposition. The count stayed at 13 until more of nitrogen's steps were added, which made it 14, but that came after these results had been seen, so the gain is no test. It grew the metal in just 2 of 12 more that had been set aside as poorer tests. It grew a conducting nitride in 2 of 10 that did, and only from 450 °C. Of 28 that gave an oxide, another nitride or nothing, it wrongly grew the conductor in 11 (4 with that crowding), and nothing in 14. With O₂ or O₃ as the only co-reactant, all 12 processes of Co, Cu, Ni and W really gave oxides, but it gave the metal in 7. It was off by a mean 122 K (23% of the absolute temperature; +89 K with its sign) in 11 lowest reported temperatures of growth, most of all on the nitrides, against 79 K for guessing their median. In 11 temperatures of decomposition, many only bounds and none on Cu or Ni, it was off by 264 K (51%; +264 K), or 135 K (26%; +84 K) with graphite, against 66 K. Those figures count as 650 °C the 2 that didn't grow below that, and the 7 that didn't decompose (1 with graphite).", "Against the tabulated enthalpies of 26 whole reactions of 12 precursors (halides, carbonyls and RuO₄), for each molecule of precursor, the mean absolute error was 1.57 eV (47% of the mean size) in rev-vdW-DF2, 1.59 (47%) in r²SCAN+rVV10, 1.94 (57%) in optB88-vdW and 1.76 (52%) in RPBE. Every one was too far uphill in every method, so the methods' spread doesn't show this error. VASP repeated three of them in all but RPBE, and was a further 0.05 to 0.36 eV uphill (2% to 13% of the error). In rev-vdW-DF2, 93 differences between them of over 0.3 eV (5.1 on average) were 15% off, and 95% had the right sign. So rev-vdW-DF2 missed our pass mark (0.5 eV and 15%). For 3 that burn two precursors' ligands, the mean absolute error was 5.53 eV (8.9% of the mean size) in rev-vdW-DF2, 4.46 (7.1%) in r²SCAN+rVV10, 5.67 (9.1%) in optB88-vdW and 4.88 (7.8%) in RPBE. So rev-vdW-DF2 missed our pass mark (the same).", "Against 15 barriers of small molecules on Ru, Rh, Ir and NiAl, derived from measurements (three are those of functionals that match molecular beams, one of them RPBE), the mean absolute error was 0.41 eV (46% of the mean size) in rev-vdW-DF2, 0.50 (55%) in r²SCAN+rVV10, 0.35 (39%) in optB88-vdW and 0.16 (18%) in RPBE. On average rev-vdW-DF2 put the 7 from the gas 0.56 eV (77%) too low, the 5 splittings on the surface 0.29 eV (31%) too low and the 3 recombinations 0.28 eV (22%) too high. In rev-vdW-DF2, 29 differences between them of over 0.2 eV (0.87 on average) were 58% off, and 86% had the right sign. So rev-vdW-DF2 missed our pass mark (0.2 eV and 25%, with differences under 50% off and 85% right in sign). RPBE met it. Trends between faces are barely tested. No measured case had a halogen, a precursor or a large ligand, or was on Mo or a silicide.", "Against 9 binding energies of H, O and small molecules on Ru, Rh and Ir, derived from measurements, the mean absolute error was 0.33 eV (29% of the mean size) in rev-vdW-DF2, 0.49 (43%) in r²SCAN+rVV10, 0.33 (29%) in optB88-vdW and 0.29 (25%) in RPBE. In rev-vdW-DF2, all of them were too strong. RPBE's error is mostly that of NH₃ and two alkanes, which it binds too weakly or not at all. In rev-vdW-DF2, 7 differences between them of over 0.2 eV (0.61 on average) were 25% off, and 100% had the right sign. So rev-vdW-DF2 missed our pass mark (0.2 eV and 25%, with differences under 50% off and 85% right in sign). Trends between faces are barely tested. No measured case had a halogen, a precursor or a large ligand, or was on Mo or a compound."], "this_network": {"fragments": 32, "steps": {"with a saddle": 33, "with no saddle on their lowest proposed path": 5, "with an estimated top": 5, "dropped, since a fragment of theirs falls apart by itself": 1}, "layers": 6}, "how_steps_are_given": "Each functional's list is the reaction energy and the barrier (electronic, in eV), and log10 of the rate constant per second at 200, 300 and 400 °C. All are for the bare face, and count from reactants that lie apart, so crowding changes them. A rate is the constant times each reactant's coverage, and a landing's is for one site at its dose's pressure. The bonds and the prefactor are rev-vdW-DF2's, and the prefactor goes with the electronic barrier at 300 °C. The lists of fastest steps rank only scissions, chosen transfers and desorption, and not additions or most other reverse steps, which may be faster.", "cycle": {"simulation": "rev-vdW-DF2's at 425 °C", "outcome": "self-limited growth, off the film's composition", "its last cycle's balance for each Mo atom, to two figures, without traces but with side reactions, which an endless supply of gas can make huge": "8.7 MoBr4(g) + 2.6 Si3H8(g) → MoSi2(s) + 7.7 MoBr3(g) + 5.8 SiBr2(g) + 10 H2(g)", "doubt": "For its gases to leave at 425 °C, the model's crowding has to weaken their binding: MoBr3's by at least 2.5 eV. On a real face they may stay, or react in another way.", "route": "One closed route along that cycle's net flows, for one unit of MoSi2. Others run beside it, so its net reaction needn't be the balance.", "net": {"reaction": "MoBr4(g) + 4/3 Si3H8(g) → MoSi2(s) + 2 SiBr2(g) + 16/3 H2(g)", "electronic energy, and free energy at 200, 300 and 400 °C with each gas at 1 bar, in eV": {"rev-vdW-DF2": [-1.64, -4.44, -4.96, -5.48], "r²SCAN+rVV10": [-0.75, -3.55, -4.07, -4.59], "optB88-vdW": [-1.01, -3.81, -4.32, -4.85], "RPBE": [-0.89, -3.69, -4.21, -4.73]}, "agreement": "The functionals agree on the sign at 300 °C, where they differ by up to 0.89 eV, or 20% of its mean size.", "by_other_methods": {"about": "Enthalpy at 298 K, partly from measurement. The gases and the solid's free atoms are in each method, in Gaussians, with rev-vdW-DF2's vibrations. The atoms condense by their elements' measured enthalpies of sublimation (CRC Handbook, 2000), and a compound forms from its elements in rev-vdW-DF2. It has no spin–orbit coupling, whose lowering of a heavy atom would put deposition further downhill. No rate or simulation uses it. Against the tabulated enthalpies of 12 reductions of gaseous halides and oxides by H₂, the mean absolute error was 0.46 eV (20% of the mean size) in ωB97M-V, 0.55 (23%) in ωB97M(2) and 0.35 (15%) in CCSD(T). So ωB97M-V missed our pass mark (0.5 eV and 15%). On the 26 reactions by which the slabs' methods were checked, the mean absolute error was 0.72 eV (21% of the mean size) in ωB97M-V, 0.85 (25%) in ωB97M(2) and 0.32 (9.4%) in CCSD(T). On the 3 that burn ligands, the mean absolute error was 1.68 eV (2.7% of the mean size) in ωB97M-V, 1.68 (2.7%) in ωB97M(2) and 0.32 (2.1%) in CCSD(T) (on the 1 that gave a value). No scored case had Rh or Ir.", "enthalpy_at_25_°C_eV": {"CCSD(T)": -2.52, "ωB97M-V": -2.64, "ωB97M(2)": -2.19}}}, "doses": [{"dose": "MoBr4", "sum": "MoBr4(g) + 4 Si* → MoSi2(s) + 2 SiBr2(g)", "steps": [{"step": "MoBr4(g) → MoBr4*", "rev-vdW-DF2": [-3.17, 0.0, 3.6, 3.6, 3.5], "r²SCAN+rVV10": [-3.04, 0.0, 3.6, 3.6, 3.5], "optB88-vdW": [-3.13, 0.0, 3.6, 3.6, 3.5], "RPBE": [-1.44, 0.0, 3.6, 3.6, 3.5]}, {"step": "MoBr4* → MoBr3* + Br*, with no saddle by assumption", "note": "Many starts of MoBr4* fell apart as they relaxed on the learned potential PET-MAD, so the simulation lets it split and rejoin with no saddle, beside any path that has one. DFT didn't test that.", "reaction_energy_eV": {"rev-vdW-DF2": -2.21, "r²SCAN+rVV10": -2.31, "optB88-vdW": -2.1, "RPBE": -1.96}}, {"step": "MoBr3* → MoBr2* + Br*", "rev-vdW-DF2": [-0.35, 0.46, 7.3, 8.1, 8.7], "r²SCAN+rVV10": [-0.41, 0.45, 7.4, 8.2, 8.8], "optB88-vdW": [-0.33, 0.49, 7.0, 7.9, 8.6], "RPBE": [-0.2, 0.5, 6.9, 7.8, 8.5], "bonds_at_the_saddle": "Mo–Br 4.01 Å", "log10_prefactor": 12.2}, {"step": "MoBr2* → MoBr* + Br*", "rev-vdW-DF2": [0.49, 1.37, -1.7, 0.8, 2.6], "r²SCAN+rVV10": [0.52, 1.46, -2.7, 0.0, 1.9], "optB88-vdW": [0.46, 1.36, -1.6, 0.9, 2.7], "RPBE": [0.39, 1.13, 0.9, 3.0, 4.5], "bonds_at_the_saddle": "Mo–Br 3.88 Å", "log10_prefactor": 12.9}, {"step": "MoBr* → Mo* + Br*", "rev-vdW-DF2": [0.52, 1.34, -1.3, 1.1, 2.9], "r²SCAN+rVV10": [0.58, 1.43, -2.3, 0.3, 2.2], "optB88-vdW": [0.5, 1.32, -1.1, 1.3, 3.1], "RPBE": [0.45, 1.15, 0.7, 2.8, 4.3], "bonds_at_the_saddle": "Mo–Br 3.49 Å", "log10_prefactor": 12.9}, {"step": "Br* + Si* → SiBr*", "times": "2", "rev-vdW-DF2": [0.26, 1.01, 2.1, 3.9, 5.3], "r²SCAN+rVV10": [0.26, 1.18, 0.2, 2.4, 4.0], "optB88-vdW": [0.2, 0.95, 2.7, 4.5, 5.7], "RPBE": [0.1, 1.1, 1.1, 3.1, 4.6], "bonds_at_the_saddle": "Si–Br 2.64 Å", "log10_prefactor": 12.8}, {"step": "SiBr* + Br* → SiBr2*", "times": "2", "rev-vdW-DF2": [0.48, 1.05, 1.7, 3.6, 5.0], "r²SCAN+rVV10": [0.52, 1.16, 0.5, 2.6, 4.1], "optB88-vdW": [0.44, 1.04, 1.8, 3.7, 5.1], "RPBE": [0.39, 1.02, 2.0, 3.9, 5.2], "bonds_at_the_saddle": "Br–Si 2.74 Å", "log10_prefactor": 12.9}, {"step": "SiBr2* → SiBr2(g)", "times": "2", "rev-vdW-DF2": [2.64, 2.64, -10.1, -5.4, -2.1], "r²SCAN+rVV10": [2.96, 2.96, -13.5, -8.2, -4.5], "optB88-vdW": [2.63, 2.63, -10.0, -5.3, -2.0], "RPBE": [1.8, 1.8, -1.2, 2.0, 4.2], "log10_prefactor": 17.8}, {"step": "Mo* → Mo(s)", "reaction_energy_eV": {"rev-vdW-DF2": -1.62, "r²SCAN+rVV10": -1.6, "optB88-vdW": -1.6, "RPBE": -1.41}}, {"step": "1/2 Mo(s) + Si* → 1/2 MoSi2(s)", "times": "2", "reaction_energy_eV": {"rev-vdW-DF2": -0.9, "r²SCAN+rVV10": -0.98, "optB88-vdW": -0.83, "RPBE": -0.88}}]}, {"dose": "Si3H8", "sum": "4/3 Si3H8(g) → 16/3 H2(g) + 4 Si*", "steps": [{"step": "Si3H8(g) → SiH2SiH2SiH2* + 2 H*", "times": "4/3", "note": "No minimum was found for Si3H8*, whose pieces stand for it.", "rev-vdW-DF2": [-3.7, 0.0, 4.9, 4.9, 4.8], "r²SCAN+rVV10": [-3.93, 0.0, 4.9, 4.9, 4.8], "optB88-vdW": [-3.52, 0.0, 4.9, 4.9, 4.8], "RPBE": [-2.33, 0.0, 4.9, 4.9, 4.8]}, {"step": "SiH2SiH2SiH2* → SiH2SiH2* + SiH2*", "times": "4/3", "rev-vdW-DF2": [0.22, 0.85, 3.9, 5.5, 6.5], "r²SCAN+rVV10": [0.21, 0.76, 4.9, 6.2, 7.2], "optB88-vdW": [0.24, 1.05, 1.7, 3.7, 5.0], "RPBE": [0.21, 0.92, 3.2, 4.9, 6.0], "bonds_at_the_saddle": "Si–Si 2.85 Å", "log10_prefactor": 12.9}, {"step": "SiH2SiH2* → 2 SiH2*", "times": "4/3", "rev-vdW-DF2": [-0.08, 0.25, 10.2, 10.6, 10.9], "r²SCAN+rVV10": [-0.02, 0.22, 10.5, 10.8, 11.1], "optB88-vdW": [-0.13, 0.37, 8.9, 9.5, 9.9], "RPBE": [-0.04, 0.36, 9.0, 9.6, 10.0], "bonds_at_the_saddle": "Si–Si 2.94 Å", "log10_prefactor": 12.8}, {"step": "SiH2* → SiH* + H*", "times": "4", "rev-vdW-DF2": [-0.3, 0.32, 9.5, 10.0, 10.4], "r²SCAN+rVV10": [-0.38, 0.19, 10.9, 11.2, 11.4], "optB88-vdW": [-0.24, 0.39, 8.8, 9.4, 9.9], "RPBE": [-0.25, 0.24, 10.3, 10.7, 10.9], "bonds_at_the_saddle": "Si–H 1.88 Å", "log10_prefactor": 12.8}, {"step": "SiH* → Si* + H*", "times": "4", "rev-vdW-DF2": [0.0, 0.35, 9.8, 10.4, 10.8], "r²SCAN+rVV10": [0.0, 0.4, 9.2, 9.9, 10.4], "optB88-vdW": [0.08, 0.36, 9.7, 10.3, 10.7], "RPBE": [-0.04, 0.26, 10.7, 11.2, 11.5], "bonds_at_the_saddle": "Si–H 2.01 Å", "log10_prefactor": 13.5}, {"step": "2 H* → H2*", "times": "16/3", "note": "Its top is the highest of several saddles.", "rev-vdW-DF2": [1.01, 1.18, 2.1, 4.3, 6.0], "r²SCAN+rVV10": [1.17, 1.29, 0.9, 3.4, 5.2], "optB88-vdW": [0.96, 1.14, 2.5, 4.7, 6.3], "RPBE": [0.86, 1.11, 2.8, 5.0, 6.5], "bonds_at_the_saddle": "H–H 0.76 Å", "log10_prefactor": 14.8}, {"step": "H2* → H2(g)", "times": "16/3", "rev-vdW-DF2": [0.06, 0.06, 11.4, 11.4, 11.3], "r²SCAN+rVV10": [0.05, 0.05, 11.5, 11.4, 11.4], "optB88-vdW": [0.07, 0.07, 11.3, 11.2, 11.2], "RPBE": [-0.01, 0.0, 12.2, 12.0, 11.8], "log10_prefactor": 11.9}]}]}, "competing_reactions": {"fastest_steps_of_each_reactant_and_ligand": {"MoBr4*": [{"step": "MoBr4* + Si* → MoBr3* + SiBr*", "note": "Its top isn't a converged saddle, but is held where a learned potential's was.", "rev-vdW-DF2": [-1.95, 0.0, 13.0, 13.1, 13.1], "r²SCAN+rVV10": [-2.05, 0.0, 13.0, 13.1, 13.1], "optB88-vdW": [-1.9, 0.0, 13.0, 13.1, 13.1], "RPBE": [-1.86, 0.0, 13.0, 13.1, 13.1], "log10_prefactor": 13.1}, {"step": "MoBr4* → MoBr3* + Br*, with no saddle by assumption", "values": "as above"}, {"step": "MoBr4* → MoBr3* + Br*", "note": "Its lowest proposed path had no saddle. Any further barrier is the height of a pose on that path over the lowest one.", "rev-vdW-DF2": [-2.21, 0.36, 9.0, 9.8, 10.3], "r²SCAN+rVV10": [-2.31, 0.28, 9.9, 10.5, 10.9], "optB88-vdW": [-2.1, 0.41, 8.5, 9.3, 9.9], "RPBE": [-1.96, 0.69, 5.6, 6.9, 7.9], "log10_prefactor": 12.9}, {"step": "MoBr4* → MoBr4(g)", "rev-vdW-DF2": [3.17, 3.17, -14.7, -9.0, -5.0], "r²SCAN+rVV10": [3.04, 3.04, -13.2, -7.8, -4.0], "optB88-vdW": [3.13, 3.13, -14.2, -8.6, -4.7], "RPBE": [1.44, 1.44, 3.8, 6.2, 7.9], "log10_prefactor": 18.9}]}, "the_precursor_alone": {"about": "One dose and purge of the precursor on the clean face at 400 °C, in rev-vdW-DF2's simulation.", "gases_given_off_less_taken_up_per_nm2": {"MoBr4(g)": -3.5, "MoBr3(g)": 0.56, "SiBr2(g)": 0.36, "Br2(g)": 0.0088}, "left_on_each_nm2": {"MoBr3*": 3.0, "SiBr2*": 1.3, "Br*": 0.079}, "doubt": "For its gases to leave at 400 °C, the model's crowding has to weaken their binding: MoBr3's by at least 2.6 eV. On a real face they may stay, or react in another way.", "one_of_its_routes": "3/8 Mo5Si3(s) + MoBr4(g) → 5/8 Mo3Si(s) + MoBr3* + 1/2 SiBr2*", "steps": [{"step": "MoBr4(g) → MoBr4*", "values": "as above"}, {"step": "MoBr4* → MoBr3* + Br*, with no saddle by assumption", "values": "as above"}, {"step": "3/4 Mo5Si3(s) → 5/4 Mo3Si(s) + Si*", "times": "1/2", "reaction_energy_eV": {"rev-vdW-DF2": 0.93, "r²SCAN+rVV10": 1.01, "optB88-vdW": 0.9, "RPBE": 0.94}}, {"step": "Br* + Si* → SiBr*", "times": "1/2", "values": "as above"}, {"step": "SiBr* + Br* → SiBr2*", "times": "1/2", "values": "as above"}]}, "by_thermodynamics": {"about": "Each reactant's most favourable overall reaction by itself or with the film, whatever its rate, among the calculated solids and this network's gases, by rev-vdW-DF2's free energy at 300 °C.", "MoBr4": {"reaction": "Mo5Si3(s) + MoBr4(g) → 2 Mo3Si(s) + SiBr4(g)", "electronic energy, and free energy at 200, 300 and 400 °C with each gas at 1 bar, in eV": {"rev-vdW-DF2": [-1.4, -1.19, -1.15, -1.11], "r²SCAN+rVV10": [-1.17, -0.96, -0.91, -0.87], "optB88-vdW": [-1.31, -1.1, -1.06, -1.01], "RPBE": [-1.0, -0.79, -0.75, -0.7]}, "agreement": "The functionals agree on the sign at 300 °C, where they differ by up to 0.40 eV, or 41% of its mean size."}, "Si3H8": {"reaction": "3/7 Mo5Si3(s) + Si3H8(g) → 15/7 MoSi2(s) + 4 H2(g)", "electronic energy, and free energy at 200, 300 and 400 °C with each gas at 1 bar, in eV": {"rev-vdW-DF2": [-2.48, -3.83, -4.08, -4.33], "r²SCAN+rVV10": [-2.49, -3.85, -4.09, -4.35], "optB88-vdW": [-1.86, -3.22, -3.46, -3.72], "RPBE": [-1.88, -3.23, -3.48, -3.73]}, "agreement": "The functionals agree on the sign at 300 °C, where they differ by up to 0.63 eV, or 17% of its mean size."}}, "decomposition_in_the_gas": {"method": "Single points in Gaussian bases in our DFT code, on PBE0-D3(BJ) structures, for the single steps that a search with the learned potential OrbMol-v2 found likeliest. Saddles have transition-state theory's rates, and bonds that break without one a ceiling, from rejoining at every collision. The rates are for 10 Pa of the vapour in 100 Pa of N2, and are forward ones alone, so less is lost where the products rejoin. Surfaces, chains and routes of several steps aren't counted, and can be far faster. Against 5 measured rates of silanes' and aluminium alkyls' eliminations at high pressure, the rates were off by a mean factor of 18.1 in ωB97M-V, 19.8 in PBE0-D3(BJ) and 86.0 in r²SCAN-D4. As free-energy barriers, in ωB97M-V, 8 differences between them of over 0.2 eV (0.68 on average) were 29% off, and 100% had the right sign. So ωB97M-V missed our pass mark (tenfold, with differences under 50% off and 85% right in sign). No transition metal's rate was checked, nor the slowing at low pressure. These rates aren't in the simulation.", "MoBr4": {"fastest_at_400_°C": "MoBr4 → MoBr3 + Br", "log10 of a ceiling on the calculated channels' forward rate per second at 200, 300 and 400 °C": {"ωB97M-V": [-12.1, -7.7, -4.7], "PBE0-D3(BJ)": [-14.4, -9.6, -6.3], "r²SCAN-D4": [-16.7, -11.4, -7.8], "ωB97M(2)": [-14.8, -9.8, -6.5], "CCSD(T)": [-13.7, -9.0, -5.8]}}, "Si3H8": {"fastest_at_400_°C": "Si3H8 → SiH3SiH + SiH4", "log10 of a ceiling on the calculated channels' forward rate per second at 200, 300 and 400 °C": {"ωB97M-V": [-6.4, -2.3, 0.6], "PBE0-D3(BJ)": [-8.8, -4.2, -1.2], "r²SCAN-D4": [-8.9, -4.2, -1.1], "ωB97M(2)": [-6.9, -2.7, 0.2], "CCSD(T)": [-7.0, -2.7, 0.2]}}}}, "simulated_growth": {"about": "Simulated every 25 °C. Growth is the metal's atoms a nm² in the last cycle, and counts from 0.15. It's unlimited, as in chemical vapour deposition, if it's over 30 or if a dose of the precursor by itself still deposits over a quarter as much after 200 to 1,900 s of it, on the shared steps, which lack any traps or routes that this cycle's add. That deposit may then still be changing, by tenfold or more. What one reactant deposits otherwise is named at about that share, and etching is a net loss of the metal. Such rates assume an endless supply of gas. Self-limited growth needn't be saturated, since the cycle may clear the residues that stop a reactant by itself. A window is where growth is self-limited, the metal's share of the deposit is within 9 at.% of the film's, the precursor doesn't go on depositing with its residues, and no foreign solid is named. One is named only if it's favoured at the end of every dose (in unlimited growth, of the precursor's), among the elements and the incomplete set of compounds, nearly all binary, that were calculated. The face also has to hold over one atom a nm² of each of its foreign elements, even if only in whole ligands, so a solid may be favoured within a window too. Of several, the one that gains most for each of its atoms is named, though another may be more stable. Where the cycles swing, and no solid passes that test in all of them, one that passes it in over half of them is named. All four functionals put every checked deposition from a halide, a carbonyl or RuO4 too far uphill, by about half of its enthalpy's mean size, so a lack of growth, or etching, may be false even where they agree.", "doubt": "Any metal from the precursor by itself grows at this compound face's rates, though it would soon cover the face, so such growth may be false. MoBr3 leaves as fast as its vapour pressure in the model allows at 350 to 450 °C in rev-vdW-DF2; 400 to 500 °C in r²SCAN+rVV10; 375 to 475 °C in optB88-vdW. That rate is an upper bound, and the pressure can be several powers of ten off, so any etching, onset or end of growth there is unsure.", "rev-vdW-DF2": {"outcomes": {"50 to 400 °C": "no growth of Mo5Si3", "425 to 450 °C": "self-limited growth, off the film's composition", "475 to 650 °C": "self-limited growth, off the film's composition; a dose converts or removes nearly all of the main solid within reach, so the amounts may depend on that assumed depth"}, "°C": [100, 150, 200, 250, 300, 350, 400], "Mo in a cycle": [0, 0, 0, 0, 0, 0, 0.12], "Si in a cycle": [0, 0, 0, 0, 0, 0, 0.25], "Mo from the precursor alone": [0, 0, 0, 0, 0, 0, 0], "at_400_°C_where_the_cycles_give_no_growth": {"left_on_each_nm2": {"Si*": 18, "MoBr3*": 2.5, "MoBr2*": 0.42, "Br*": 0.059}, "most_limiting_step": "MoBr* → Mo* + Br*, in the dose and purge of MoBr4. Its barrier on the bare face is 1.34 eV. Made ten times faster both ways, it raises the growth a few cycles later from 0.12 to 0.87, the most of 13 tried that pile up no residue. Over the last 20 of 200 more cycles the mean growth is 0.87 with that haste, and 0.12 without. It makes a bare adatom, which real growth may not need."}}, "r²SCAN+rVV10": {"outcomes": {"50 to 450 °C": "no growth of Mo5Si3", "475 to 500 °C": "self-limited growth, off the film's composition", "525 to 650 °C": "self-limited growth, off the film's composition; a dose converts or removes nearly all of the main solid within reach, so the amounts may depend on that assumed depth"}, "°C": [100, 150, 200, 250, 300, 350, 400], "Mo in a cycle": [0, 0, 0, 0, 0, 0, 0.0053], "Si in a cycle": [0, 0, 0, 0, 0, 0, 0.011], "Mo from the precursor alone": [0, 0, 0, 0, 0, 0, 0], "where_the_layer_swings_from_cycle_to_cycle_so_that_the_last_ones'_mean_is_given": "400 °C", "at_400_°C_where_the_cycles_give_no_growth": {"left_on_each_nm2": {"Si*": 18, "MoBr3*": 2.8, "MoBr2*": 0.22}}}, "optB88-vdW": {"outcomes": {"50 to 75 °C": "no growth of Mo5Si3, with solid MoBr2 favoured", "100 to 375 °C": "no growth of Mo5Si3", "400 to 450 °C": "self-limited growth, off the film's composition", "475 to 650 °C": "self-limited growth, off the film's composition; a dose converts or removes nearly all of the main solid within reach, so the amounts may depend on that assumed depth"}, "°C": [100, 150, 200, 250, 300, 350, 400], "Mo in a cycle": [0, 0, 0, 0, 0, 0.0063, 0.17], "Si in a cycle": [0, 0, 0, 0, 0, 0.013, 0.34], "Mo from the precursor alone": [0, 0, 0, 0, 0, 0, 0], "at_375_°C_where_the_cycles_give_no_growth": {"left_on_each_nm2": {"Si*": 18, "MoBr3*": 2.6, "MoBr2*": 0.31}, "most_limiting_step": "SiBr* + Br* → SiBr2*, in the dose and purge of MoBr4. Its barrier on the bare face is 1.04 eV. Made ten times faster both ways, it raises the growth a few cycles later from 0.049 to 0.24, the most of 12 tried that pile up no residue. Over the last 20 of 200 more cycles the mean growth is 0.24 with that haste, and 0.049 without."}}, "RPBE": {"outcomes": {"50 to 275 °C": "no growth of Mo5Si3", "300 to 375 °C": "self-limited growth, off the film's composition", "400 to 550 °C": "self-limited growth, off the film's composition; a dose converts or removes nearly all of the main solid within reach, so the amounts may depend on that assumed depth", "575 to 650 °C": "etching; a dose converts or removes nearly all of the main solid within reach, so the amounts may depend on that assumed depth"}, "°C": [100, 150, 200, 250, 300, 350, 400], "Mo in a cycle": [0, 0, 0, 0, 2.3, 5.5, 6.5], "Si in a cycle": [0, 0, 0, 0.008, 4.6, 11, 13], "Mo from the precursor alone": [0, 0, 0, 0, 0, 0.0055, 0], "at_275_°C_where_the_cycles_give_no_growth": {"left_on_each_nm2": {"Si*": 14, "MoBr3*": 2.4, "MoBr2*": 0.56, "Br*": 0.067}, "most_limiting_step": "MoBr* → Mo* + Br*, in the dose and purge of Si3H8. Its barrier on the bare face is 1.15 eV. Made ten times faster both ways, it raises the growth a few cycles later from 0.055 to 2.2, the most of 16 tried that pile up no residue. Over the last 20 of 200 more cycles the mean growth is 2.2 with that haste, and 0.055 without. It makes a bare adatom, which real growth may not need."}}, "rev-vdW-DF2, if every adsorbate crowds every other": {"50 to 125 °C": "no growth of Mo5Si3, with solid MoBr2 favoured", "150 to 350 °C": "no growth of Mo5Si3", "375 to 600 °C": "self-limited growth, off the film's composition", "625 °C": "self-limited growth, off the film's composition; a dose converts or removes nearly all of the main solid within reach, so the amounts may depend on that assumed depth", "650 °C": "unlimited growth, off the film's composition; a dose converts or removes nearly all of the main solid within reach, so the amounts may depend on that assumed depth"}, "rev-vdW-DF2, if a metal atom can join or leave the film with one halogen, as at a kink": {"50 to 250 °C": "no growth of Mo5Si3", "275 to 400 °C": "self-limited growth, off the film's composition", "425 to 500 °C": "self-limited growth, off the film's composition; a dose converts or removes nearly all of the main solid within reach, so the amounts may depend on that assumed depth", "525 to 625 °C": "unlimited growth, off the film's composition; a dose converts or removes nearly all of the main solid within reach, so the amounts may depend on that assumed depth", "650 °C": "unlimited growth, off the film's composition"}}, "one_simulated_cycle": {"about": "Cycle 9 of rev-vdW-DF2's simulation at 425 °C, on each nm². Only the largest amounts are given.", "doses": [{"dose": "MoBr4", "gases_given_off_less_taken_up": {"MoBr4(g)": -8.7, "MoBr3(g)": 7.7, "SiBr2(g)": 5.3}, "left_after_its_purge": {"Si*": 11, "MoBr3*": 1.4, "MoBr2*": 1.3, "Br*": 0.28}, "change_in_solids": {"MoSi2(s)": 0.49}}, {"dose": "Si3H8", "gases_given_off_less_taken_up": {"H2(g)": 10, "Si3H8(g)": -2.6, "SiBr2(g)": 0.58}, "left_after_its_purge": {"Si*": 17, "MoBr2*": 1.4, "MoBr3*": 0.82, "Br*": 0.79}, "change_in_solids": {"MoSi2(s)": 0.51}}]}, "simulated_window_up_to_400_°C": {"rev-vdW-DF2": "none", "r²SCAN+rVV10": "none", "optB88-vdW": "none", "RPBE": "none", "agreement": "No functional has one.", "rev-vdW-DF2, if every adsorbate crowds every other": "none", "rev-vdW-DF2, if a metal atom can join or leave the film with one halogen, as at a kink": "none", "self-limited growth, without the window's other conditions": {"rev-vdW-DF2": "none", "r²SCAN+rVV10": "none", "optB88-vdW": "400 °C", "RPBE": "300 to 400 °C"}}}